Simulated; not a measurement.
{"what": "the O 1s, W 4f and Hf 4f XPS lines at a defect", "defect": "interstitial O", "place": "1.4 Å from the electrode's outer plane at interface 2", "stack": "amorphous HfO₂ between W(110) electrodes with 6.2 more O per nm²", "series": ["XPS lines: Interstitial O, in a stack of amorphous HfO₂ between W(110) electrodes with 6.2 more O per nm², by its depth", "XPS lines: Interstitial O at the interface, for amorphous HfO₂ between electrodes, by the electrode"], "model": "The clean cell has 250 atoms and an area of 114 Å², with sides of 10.4 and 11.0 Å. It repeats the electrode and the oxide with no vacuum, so it's a shorted capacitor with two interfaces, whose outer planes of metal are 19.9 Å apart. The electrode is 5 atomic planes of bcc W(110). It has r²SCAN's lattice. The oxide has 7 O atoms beyond its formula for each interface. So thin a glass lies partly in layers along the electrodes. The learned potential PET-MAD melted the oxide and cooled it over 19 ps to its bulk's density, with springs that kept the electrode whole and the layers from mixing. r²SCAN took the lowest of 3 such stacks, tried 28 local disturbances on it (none of the last round lowered it by over 0.06 eV), and relaxed its atoms and period. It is one model, and a real interface has many structures. A barrier comes from a straight line through the oxide's inner potentials, extended towards the metal, though in a glass they can bend. ", "method": "XPS binding energies by ΔSCF in VASP 6.6.1, with plane waves to 420 eV and PAW potentials, in the meta-GGA r²SCAN, the meta-GGA LAK and the GGA PBEsol, each self-consistent. A binding energy is the total energy with one core electron taken from one atom, less the ground state's, with the atoms held. The valence electrons relax about the hole. The hole is spherical and has no spin, and the other core electrons are frozen, so there are no multiplets, spin–orbit splittings, satellites or widths. The structures were relaxed beforehand in our DFT code's r²SCAN. The runs have the one k-point (¼, ¼, 0), 0.2 eV of Gaussian smearing and no spin. The electron goes to the Fermi level, so the cell stays neutral. The hole's periodic images are removed by this study's own model of a Gaussian charge between grounded plates, with the oxide's calculated optical permittivity. The metal's electrons screen the hole, partly on its own atom, whose gain is counted in the bands within about 1 eV of the Fermi level. Holes are made only in the metal and within about 5.5 Å of it, since in so small a cell a further one and its images can pull the oxide's conduction band down to the Fermi level. The defect has the lowest form that a search found near its site, from starts that were built by rule or proposed by learned potentials. It's named as it was built, and its bonds show what it became. Only a few of the added and near atoms have a hole. Most near ones were picked for a bond to an added atom or for the largest change of their potential in our DFT code, so they aren't typical. The Fermi level sets its charge. Its own images are removed by that model too, with the static permittivity and a charge that is fitted to the far atoms' levels. The PAW files are Hf_sv_GW, O and W_sv_GW. Where mixing didn't settle, a run went on by direct minimisation, and any error from FEXCP is that first try's.", "known_errors": "Against measurements, this study's HSE06 values (r²SCAN's at metals) were off on average by 0.32 eV (28.4%) in 55 shifts of atoms at interfaces or defects (with the right sign in 50 of the 51 of 0.3 eV or more), 0.33 eV (12.1%) in 16 shifts between layers (with the right sign in 16 of the 16 of 0.3 eV or more) and 0.42 eV (42% of a typical shift of 1 eV) in 38 lines counted from another element's or from a metal's Fermi level. Our marks are 25% with nine right signs in ten for each of the first two groups, and 0.5 eV for the third. By those, the first misses. Without GeO₂'s values, whose miss led us to change Ge's PAW file, the first group was 0.29 eV (26.6%) off, and the first misses. 49 more measured values have no calculated one. A measured peak's assignment to a bonding is itself often inferred, and some were measured on another shell, as Ga's and Ge's 3d. Of the shifts in the first two groups, O's 12 were 0.50 eV (32.1%) off; W's 3 were 0.08 eV (22%) off, too small. As a test of the frozen core, HSE06's shifts between gas molecules were set against all-electron ΔSCF in PySCF: O 1s was, on average over 15 shifts, 0.02 eV (1%) off; W 4f was, in one shift, 0.20 eV (5%) too large; Hf 4f was, on average over 3 shifts, 0.29 eV (21%) too large. The oxide's binding energies include this model's interface dipole, and are probably too high: against 18 measurements, such stacks' barriers for electrons in our DFT code's HSE06 were 0.8 eV off on average (25%) with oxidised interfaces and 1.3 eV (42%) with stoichiometric ones, mostly too low. In r²SCAN, in two stacks on Ru, a 4 × 4 mesh of k-points lowered the metal's line by 0.12 to 0.13 eV, which can be most of a metal atom's shift, and six of the oxide's by up to 0.06 eV (6% of a shift of 1 eV). In four stacks, twice the area moved eight of the oxide's lines by −0.07 to +0.12 eV. It raised most those whose hole draws part of an electron into the oxide, as happens where the barrier is low. ", "notes": ["A hole within 3.5 Å of the metal can take much of an electron from it. Its value is then that of this well-screened state, which lies up to about 1 eV under the poorly screened one, may hold only part of the line's intensity, and doesn't count in a mean line. That is so in r²SCAN, LAK and PBEsol for Hf128 in the clean stack, Hf170 in the clean stack, Hf199 in the clean stack and Hf128 with the defect."], "conventions": "A shift is positive where the binding energy is higher, and counts from a layer's mean line in the clean stack: O 1s and Hf 4f from that of the amorphous HfO₂ and W 4f from that of the electrode. A mean line is that of the layer's regular inner atoms, with their mean initial state and the mean screening of up to three of them. In the oxide they are those 3 to 5.5 Å from the metal, which screens them more than it would a thick film, and so unevenly that this zero is uncertain by a few tenths of an eV. A shift's initial-state part is that of the core's Kohn–Sham level in the ground state, and its final-state part is the rest, which comes from how the hole is screened. Each binding energy is calculated as a difference from the same line in a gas, and put on an absolute scale by the measured O 1s at 539.9 eV in H₂O (as given in Huang, J. Chem. Theory Comput., 20, 7990, 2024) and W 4f₇/₂ at 37.92 eV in W(CO)₆ (as given in Chen, Lawrence Berkeley Laboratory preprint LBL-11443, 1980). A shift uses no measured value. Bader charges are our DFT code's, in r²SCAN, without the hole. Atoms keep their numbers in the clean stack. A depth counts from the plane that divides two layers, which an interface's own atoms can lie on either side of. Added atoms follow the last. A change is an atom's binding energy with the defect, less its own in the clean stack. Places in Å count from the defect's centre, with z across the layers.", "mean_lines_of_the_clean_stack": [{"line": "W 4f", "layer": "electrode", "inner_atoms": 16, "of_which_a_hole_counts_in_the_mean": 1, "shift_eV": "the zero", "W 4f₇/₂ binding energy from the Fermi level, eV": {"r²SCAN": 31.08, "LAK": 31.16, "PBEsol": 31.13}, "standard_deviation_of_their_initial_state_shifts_in_PBEsol_eV": 0.02}, {"line": "Hf 4f", "layer": "amorphous HfO₂", "inner_atoms": 13, "of_which_a_hole_counts_in_the_mean": 0, "shift_eV": "the zero", "standard_deviation_of_their_initial_state_shifts_in_PBEsol_eV": 0.2}, {"line": "O 1s", "layer": "amorphous HfO₂", "inner_atoms": 36, "of_which_a_hole_counts_in_the_mean": 3, "shift_eV": "the zero", "O 1s binding energy from the Fermi level, eV": {"r²SCAN": 531.19, "LAK": 531.17, "PBEsol": 531.28}, "standard_deviation_of_their_initial_state_shifts_in_PBEsol_eV": 0.21, "part of the line that is screening by the other layers, in the continuum model, eV": -0.31}], "the_same_atoms_in_the_clean_stack": [{"atom": "W13", "place": "in the electrode's outer plane at interface 2", "bonds_angstrom": {"O181": 2.071, "O160": 2.201, "W9": 2.637, "W31": 2.689, "W28": 2.7, "W18": 3.076, "W29": 3.158, "W8": 3.283}, "bader_charge": 0.53, "W 4f shift, eV": {"r²SCAN": 0.29, "LAK": 0.29, "PBEsol": 0.26}, "parts_of_PBEsol's_shift_eV": {"initial_state": 0.33, "final_state": -0.07}, "W 4f₇/₂ binding energy from the Fermi level, eV": {"r²SCAN": 31.37, "LAK": 31.44, "PBEsol": 31.39}}, {"atom": "Hf128", "place": "3.2 Å into the amorphous HfO₂ from the electrode's outer plane at interface 2", "bonds_angstrom": {"O87": 2.039, "O86": 2.073, "O244": 2.075, "O181": 2.111, "O111": 2.207, "O154": 2.433}, "bader_charge": 2.65, "Hf 4f binding energy from the Fermi level, less that of gaseous HfF₄ from the vacuum, eV": {"r²SCAN": -8.29, "LAK": -8.14, "PBEsol": -8.28}, "its_gain_of_electrons_with_the_hole_in_r²SCAN": 0.49}, {"atom": "O154", "place": "3.6 Å into the amorphous HfO₂ from the electrode's outer plane at interface 2", "bonds_angstrom": {"Hf120": 2.083, "Hf184": 2.191, "Hf165": 2.217, "Hf128": 2.433}, "bader_charge": -1.38, "O 1s shift, eV": {"r²SCAN": 0.23, "LAK": 0.21, "PBEsol": 0.24}, "parts_of_PBEsol's_shift_eV": {"initial_state": 0.4, "final_state": -0.16}, "O 1s binding energy from the Fermi level, eV": {"r²SCAN": 531.42, "LAK": 531.38, "PBEsol": 531.51}, "its_gain_of_electrons_with_the_hole_in_r²SCAN": 0.0}], "with_the_defect": [{"place": "1.4 Å outside the electrode's outer plane at interface 2", "new_bonds_angstrom": {"W8–O251": 2.18, "W9–O251": 2.11, "W13–O251": 2.26, "Hf120–O251": 2.41, "Hf128–O251": 2.43}, "atoms_with_a_hole": [{"atom": "O251", "which": "added", "place": "1.4 Å outside the electrode's outer plane at interface 2", "bonds_angstrom": {"W9": 2.112, "W8": 2.178, "W13": 2.26, "Hf120": 2.409, "Hf128": 2.426}, "bader_charge": -1.28, "O 1s shift, eV": {"r²SCAN": -0.03, "LAK": -0.1, "PBEsol": 0.13}, "parts_of_PBEsol's_shift_eV": {"initial_state": 0.94, "final_state": -0.81}, "O 1s binding energy from the Fermi level, eV": {"r²SCAN": 531.16, "LAK": 531.07, "PBEsol": 531.4}}, {"atom": "W13", "which": "bonded to the added O", "place": "in the electrode's outer plane at interface 2", "bonds_angstrom": {"O181": 2.055, "O160": 2.202, "O251": 2.26, "W9": 2.687, "W28": 2.71, "W31": 2.752, "W18": 3.098, "W29": 3.202}, "bader_charge": 0.74, "W 4f shift, eV": {"r²SCAN": 0.66, "LAK": 0.66, "PBEsol": 0.61}, "parts_of_PBEsol's_shift_eV": {"initial_state": 0.72, "final_state": -0.11}, "W 4f₇/₂ binding energy from the Fermi level, eV": {"r²SCAN": 31.74, "LAK": 31.82, "PBEsol": 31.74}, "change_eV": {"r²SCAN": 0.37, "LAK": 0.37, "PBEsol": 0.35}, "parts_of_PBEsol's_change_eV": {"initial_state": 0.38, "final_state": -0.03}}, {"atom": "Hf128", "which": "bonded to the added O", "place": "3.2 Å into the amorphous HfO₂ from the electrode's outer plane at interface 2", "bonds_angstrom": {"O87": 2.04, "O86": 2.082, "O244": 2.101, "O181": 2.122, "O111": 2.197, "O251": 2.426, "O154": 2.502}, "bader_charge": 2.71, "Hf 4f binding energy from the Fermi level, less that of gaseous HfF₄ from the vacuum, eV": {"r²SCAN": -7.98, "LAK": -7.82, "PBEsol": -7.98}, "its_gain_of_electrons_with_the_hole_in_r²SCAN": 0.46, "change_eV": {"r²SCAN": 0.31, "LAK": 0.32, "PBEsol": 0.3}, "parts_of_PBEsol's_change_eV": {"initial_state": 0.16, "final_state": 0.14}}, {"atom": "O154", "which": "2.6 Å from the defect's centre", "place": "3.7 Å into the amorphous HfO₂ from the electrode's outer plane at interface 2", "bonds_angstrom": {"Hf120": 2.083, "Hf184": 2.143, "Hf165": 2.206, "Hf128": 2.502}, "bader_charge": -1.35, "O 1s shift, eV": {"r²SCAN": 0.24, "LAK": 0.24, "PBEsol": 0.27}, "parts_of_PBEsol's_shift_eV": {"initial_state": 0.33, "final_state": -0.06}, "O 1s binding energy from the Fermi level, eV": {"r²SCAN": 531.43, "LAK": 531.41, "PBEsol": 531.55}, "its_gain_of_electrons_with_the_hole_in_r²SCAN": 0.0, "change_eV": {"r²SCAN": 0.01, "LAK": 0.03, "PBEsol": 0.03}, "parts_of_PBEsol's_change_eV": {"initial_state": -0.07, "final_state": 0.1}}], "near_atoms_angstrom": {"O251": [0.0, 0.0, 0.0], "W9": [-1.05, 1.18, 1.4], "W8": [1.68, 0.4, 1.33], "W13": [-0.93, -1.5, 1.41], "Hf120": [-1.02, 1.35, -1.72], "Hf128": [0.3, -1.58, -1.81], "O154": [0.9, 0.8, -2.31], "O244": [-1.59, -0.68, -1.97], "O181": [0.06, -2.64, 0.01], "O108": [-2.43, 1.03, -0.16], "O85": [-0.33, 2.64, 0.03], "O230": [2.32, 2.02, -0.1], "O87": [2.31, -1.28, -1.68], "W12": [1.72, -2.26, 1.43], "O160": [-2.74, -1.82, 0.19], "Hf165": [3.01, 0.72, -1.66], "W28": [0.28, -0.46, 3.6]}, "PBEsol's initial-state changes of the near atoms' lines, with no hole, eV": {"W9 4f": 0.35, "W8 4f": 0.34, "W13 4f": 0.38, "Hf120 4f": 0.14, "Hf128 4f": 0.16, "O154 1s": -0.07, "O244 1s": -0.03, "O181 1s": 0.02, "O108 1s": -0.01, "O85 1s": 0.02, "O230 1s": 0.02, "O87 1s": 0.06, "W12 4f": -0.05, "O160 1s": 0.05, "Hf165 4f": 0.01, "W28 4f": 0.05}}], "agreement_of_the_functionals_on_the_changes": {"margin": 0.1, "all methods": {"on_each_atom's_sign": {"agree": 2, "disagree": 0, "too_close_to_tell": 1}, "on_each_pair's_order": {"agree": 2, "disagree": 0, "too_close_to_tell": 1}}, "LAK against r²SCAN": {"on_each_atom's_sign": {"agree": 2, "disagree": 0, "too_close_to_tell": 1}, "on_each_pair's_order": {"agree": 2, "disagree": 0, "too_close_to_tell": 1}, "mean_difference": 0.01, "mean_absolute_difference_as_percent_of_the_mean_size": 4.3, "mean_absolute_difference_in_changes_between_atoms_as_percent_of_their_mean_size": 5.6}, "PBEsol against r²SCAN": {"on_each_atom's_sign": {"agree": 2, "disagree": 0, "too_close_to_tell": 1}, "on_each_pair's_order": {"agree": 2, "disagree": 0, "too_close_to_tell": 1}, "mean_difference": -0.00333, "mean_absolute_difference_as_percent_of_the_mean_size": 7.2, "mean_absolute_difference_in_changes_between_atoms_as_percent_of_their_mean_size": 11.1}}, "median minutes for one hole on 32 CPUs, with each functional starting from the last one's orbitals": {"PBEsol": 16.0, "r²SCAN": 10.6, "LAK": 12.8}, "run_times": ["single points of the ground state in VASP, in PBEsol, then r²SCAN, then LAK, 2 runs (250 to 251 atoms): 1,561 to 2,232 s each on 32 vCPUs (AMD EPYC).", "single points with a core hole in VASP, in PBEsol, then r²SCAN, then LAK, 13 runs (250 to 251 atoms): 1,426 to 4,328 s each on 32 vCPUs (AMD EPYC, Intel Xeon)."]}